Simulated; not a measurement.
{"material": "amorphous Hf₀.₉Al₀.₁O₁.₁₉N₀.₅₁ on monolayer MoS₂", "family": "amorphous insulators on monolayer channels", "design": {"channel": "MoS2", "host": "Hf", "guest": "Al", "share": 0.1, "nitrogen": 0.3}, "what": "one periodic stack of amorphous Hf₀.₉Al₀.₁O₁.₁₉N₀.₅₁ and monolayer MoS₂, with two interfaces", "formula": "Al4Hf37Mo12H8N22O51S24", "method": "A stack is periodic, with one perfect trigonal prismatic sheet of 12 formula units between the two faces of a film of the insulator. The film was melted and quenched alone by the learned potential PET-MAD, with every mass set to 25 u, and four hydrogens on each face, which extra anions balance (two H₂O in an oxide). Restraints kept it within 21 Å, the anions apart, and each hydrogen on an anion near its face. That potential, with D3's dispersion, laid the sheet on the film and set the stack's height. Then r²SCAN+rVV10 relaxed its atoms for up to about eight steps at Γ, and r²SCAN at one other k-point lined up the sheet and the film's middle by the potentials at their atoms. The insulator's edges are medians over 6 cells of the glass alone, which PET-MAD quenched and r²SCAN relaxed. They are from PBE0 with 1/ε∞ of exact exchange, in one snapshot of PET-MAD's zero-point and 300 K vibrations. The sheet is cut from the 2H crystal, as r²SCAN+rVV10 relaxes that. Its edges are the free sheet's in HSE06, each moved as spin–orbit coupling moves r²SCAN's. The code is our DFT code, but for the crystal, the spin–orbit shifts and the glass's ε∞, which are VASP's.", "check_against_measurements": {"summary": "This method failed its check, against 20 barriers for holes by photoemission on MoS₂ and WS₂ of one or more layers. A change of insulator was 1.31 eV off (root mean square), where 0.5 was allowed and predicting no change gives 1.28. The values were 1.0 eV off, and the worst, one each of TiO₂ and ZnO, 2.5 eV. Three changes of channel on silica were 0.95 eV off, against 0.57. Six conduction edges by internal photoemission were from 0.4 eV too low to 1.4 eV too high. These figures are from before hydrogen was tethered to the anions in the melt. The channel's gap, which the barrier for electrons subtracts, is unchecked, as are the density, the permittivity and the bonds.", "properties": {}}, "caveats": ["The barriers rest on the dipoles of the film's faces, which the potential and the assumed amount of hydrogen set, and the standard errors leave that out. The potential feels no long-range field, and nothing keeps a film unpolarised. So a stack's barriers are for the film's middle, between faces whose own can differ by 2 eV. An insulator that is grown on a sheet may meet it quite differently, and its screening of the sheet's gap isn't included.", "A stack has a gap if r²SCAN gives it over 0.3 eV at its one k-point. The others are averaged in, and the mean is unsound if they are the majority.", "By our own rule, a cell is partly crystallised if its cations' strongest Bragg peak is over half a perfect crystal's. Glassy ones have 0.15 to 0.4 of it, and some lie between.", "The hybrid's gaps of these glasses can miss those of real films by about 2 eV either way. Silica's is 9.9 eV against a measured 8.9 (Afanas'ev and Stesmans, 2000).", "The quick quench leaves defects in some films, such as molecules of water, or silicon with under four anions."], "against_photoemission": "This very pair wasn't compared. In the check's HfO₂ on multilayer MoS₂, the barrier for holes is 0.19 eV above the median of 2 series of measurements (whose values span 0.2 eV). Nitrogen moves the valence edge, and this design may miss by another amount.", "this_stack": {"electron_barrier_ev": 1.699, "hole_barrier_ev": 0.592, "r2scan_gap_at_one_k_point_ev": 1.808}, "mean_of_all_stacks": {"electron_barrier_ev": 1.854, "hole_barrier_ev": 0.437, "percent_with_a_gap": 100.0}, "partly_crystallised": false, "strongest_bragg_peak_of_the_cations": 0.303, "closest_pair_across_without_hydrogen": {"atoms": "S–O", "angstrom": 2.94}, "hydrogens_on_no_anion": 0, "oxygens_with_two_or_more_hydrogens": 0, "quench_ps": 14.1, "structure_from_learned_potential": {"lattice_angstrom": [[11.0, 0.0, 0.0], [-5.5, 9.526, 0.0], [0.0, 0.0, 25.204]], "sites_fractional": [["Mo", 0.156, 0.6539, 0.0654], ["S", 0.8207, 0.3189, 0.0032], ["S", 0.8224, 0.3203, 0.1267], ["Mo", 0.3219, 0.9876, 0.0662], ["S", 0.9894, 0.6545, 0.0036], ["S", 0.9884, 0.6529, 0.1266], ["Mo", 0.1553, 0.1544, 0.0655], ["S", 0.8217, 0.8209, 0.0037], ["S", 0.821, 0.8218, 0.1268], ["Mo", 0.3216, 0.4873, 0.0657], ["S", 0.9886, 0.154, 0.0035], ["S", 0.9871, 0.1555, 0.1257], ["Mo", 0.4878, 0.8207, 0.0666], ["S", 0.1564, 0.4883, 0.0035], ["S", 0.1546, 0.4871, 0.1269], ["Mo", 0.4879, 0.32, 0.0658], ["S", 0.156, 0.9879, 0.0041], ["S", 0.1545, 0.9874, 0.1276], ["Mo", 0.6547, 0.6541, 0.0654], ["S", 0.3222, 0.3212, 0.0041], ["S", 0.322, 0.3213, 0.1274], ["Mo", 0.8205, 0.9875, 0.0652], ["S", 0.4878, 0.6548, 0.0042], ["S", 0.4885, 0.6539, 0.1276], ["Mo", 0.6546, 0.1533, 0.0659], ["S", 0.3227, 0.8218, 0.0044], ["S", 0.3208, 0.8205, 0.1278], ["Mo", 0.8219, 0.4861, 0.0649], ["S", 0.4877, 0.1536, 0.0044], ["S", 0.4889, 0.1547, 0.1279], ["Mo", 0.9884, 0.8211, 0.0656], ["S", 0.6541, 0.4866, 0.0037], ["S", 0.6564, 0.4874, 0.1266], ["Mo", 0.9884, 0.3211, 0.0646], ["S", 0.6521, 0.9856, 0.0053], ["S", 0.6553, 0.9881, 0.128], ["Hf", 0.2151, 0.0777, 0.5546], ["N", 0.9081, 0.011, 0.6751], ["O", 0.3848, 0.0718, 0.588], ["N", 0.824, 0.9136, 0.5088], ["O", 0.3977, 0.8538, 0.6108], ["Hf", 0.5149, 0.4405, 0.3047], ["Al", 0.8136, 0.0059, 0.3547], ["Hf", 0.4323, 0.2465, 0.6431], ["N", 0.5766, 0.1385, 0.6641], ["O", 0.9348, 0.7702, 0.2287], ["Hf", 0.7487, 0.0588, 0.6825], ["O", 0.1478, 0.2235, 0.7249], ["O", 0.1522, 0.5438, 0.5416], ["O", 0.9751, 0.7538, 0.4296], ["O", 0.6991, 0.6899, 0.443], ["Hf", 0.5506, 0.0314, 0.577], ["O", 0.7569, 0.7375, 0.623], ["Hf", 0.3335, 0.6937, 0.7505], ["N", 0.2449, 0.9861, 0.3956], ["N", 0.7297, 0.036, 0.888], ["Hf", 0.268, 0.6378, 0.6085], ["O", 0.5686, 0.0339, 0.2891], ["Hf", 0.5585, 0.6475, 0.6588], ["N", 0.3015, 0.4265, 0.4865], ["O", 0.3564, 0.1551, 0.4878], ["Hf", 0.0482, 0.911, 0.2833], ["O", 0.8796, 0.4557, 0.5915], ["O", 0.6459, 0.8397, 0.6972], ["O", 0.6638, 0.2248, 0.5435], ["Hf", 0.3629, 0.359, 0.7498], ["O", 0.8081, 0.3323, 0.3634], ["O", 0.6363, 0.5326, 0.2457], ["O", 0.7069, 0.0034, 0.6037], ["O", 0.4131, 0.55, 0.314], ["Hf", 0.1412, 0.7643, 0.3825], ["Hf", 0.7267, 0.2343, 0.2918], ["Hf", 0.4906, 0.5144, 0.4467], ["O", 0.3456, 0.8876, 0.7273], ["Hf", 0.697, 0.1704, 0.4664], ["O", 0.9126, 0.282, 0.5016], ["O", 0.3851, 0.6645, 0.6795], ["O", 0.0983, 0.0609, 0.4847], ["N", 0.0428, 0.8752, 0.7148], ["O", 0.0141, 0.8978, 0.5814], ["Hf", 0.4523, 0.7232, 0.3521], ["N", 0.4381, 0.6736, 0.4311], ["O", 0.3824, 0.1835, 0.7239], ["N", 0.7956, 0.0715, 0.4261], ["O", 0.28, 0.4817, 0.7601], ["O", 0.2139, 0.0725, 0.6436], ["O", 0.33, 0.2844, 0.5823], ["O", 0.1153, 0.5717, 0.7436], ["Hf", 0.8319, 0.7448, 0.3755], ["O", 0.0858, 0.2253, 0.413], ["Al", 0.6841, 0.5039, 0.7649], ["Hf", 0.2532, 0.1729, 0.4244], ["O", 0.1033, 0.5149, 0.4034], ["N", 0.4377, 0.3525, 0.3942], ["O", 0.9989, 0.1587, 0.5679], ["N", 0.5471, 0.9672, 0.4975], ["Hf", 0.4139, 0.0378, 0.3282], ["Hf", 0.8558, 0.9447, 0.5937], ["N", 0.6565, 0.8369, 0.3659], ["N", 0.0675, 0.109, 0.2422], ["N", 0.8553, 0.5708, 0.6842], ["Hf", 0.936, 0.6816, 0.6159], ["N", 0.9821, 0.714, 0.3264], ["Hf", 0.6518, 0.8579, 0.4525], ["Hf", 0.7108, 0.4322, 0.5366], ["Hf", 0.9996, 0.321, 0.3691], ["O", 0.6503, 0.62, 0.7244], ["Hf", 0.0084, 0.6811, 0.7347], ["Al", 0.3926, 0.444, 0.5497], ["N", 0.1312, 0.7191, 0.6374], ["N", 0.533, 0.12, 0.4103], ["O", 0.2546, 0.0003, 0.2819], ["O", 0.7948, 0.9019, 0.7951], ["Hf", 0.8339, 0.5875, 0.2655], ["Hf", 0.9569, 0.1293, 0.4824], ["O", 0.1261, 0.3741, 0.3092], ["N", 0.8558, 0.6462, 0.7895], ["O", 0.7213, 0.3808, 0.4607], ["O", 0.4375, 0.423, 0.6772], ["Hf", 0.0922, 0.378, 0.7072], ["Hf", 0.8203, 0.8232, 0.7304], ["Hf", 0.993, 0.3459, 0.5831], ["O", 0.6995, 0.5457, 0.3441], ["O", 0.6201, 0.3884, 0.6128], ["Hf", 0.276, 0.9133, 0.6566], ["O", 0.8651, 0.6414, 0.5372], ["Hf", 0.5312, 0.1332, 0.7451], ["O", 0.6769, 0.3431, 0.7409], ["Hf", 0.6174, 0.3233, 0.3891], ["O", 0.6925, 0.0842, 0.756], ["O", 0.5131, 0.0544, 0.8222], ["N", 0.158, 0.4335, 0.6352], ["O", 0.2472, 0.761, 0.4505], ["O", 0.5194, 0.4167, 0.7977], ["N", 0.9358, 0.9401, 0.3428], ["O", 0.8602, 0.158, 0.3162], ["Hf", 0.7599, 0.3612, 0.6634], ["Hf", 0.3596, 0.972, 0.4637], ["Al", 0.0876, 0.0555, 0.6926], ["O", 0.4663, 0.7721, 0.8087], ["O", 0.5562, 0.4766, 0.5192], ["O", 0.4377, 0.5977, 0.5872], ["Hf", 0.2327, 0.5671, 0.4656], ["O", 0.1825, 0.8982, 0.5155], ["Hf", 0.964, 0.829, 0.4995], ["N", 0.8935, 0.2788, 0.669], ["N", 0.5479, 0.2625, 0.3105], ["O", 0.3276, 0.8105, 0.3429], ["Hf", 0.6493, 0.9478, 0.8172], ["O", 0.8321, 0.4101, 0.2499], ["H", 0.0768, 0.1857, 0.2677], ["H", 0.2253, 0.446, 0.3084], ["H", 0.1506, 0.1542, 0.2168], ["H", 0.9823, 0.086, 0.2193], ["H", 0.7006, 0.0951, 0.9092], ["H", 0.8666, 0.6789, 0.8278], ["H", 0.8116, 0.0361, 0.9063], ["H", 0.4362, 0.0205, 0.8467]]}, "structure_after_r2scan": {"lattice_angstrom": [[11.0, 0.0, 0.0], [-5.5, 9.526, 0.0], [0.0, 0.0, 25.204]], "sites_fractional": [["Mo", 0.0925, 0.5889, 0.0666], ["S", 0.7595, 0.2556, 0.0042], ["S", 0.7591, 0.2547, 0.1282], ["Mo", 0.2599, 0.9224, 0.0659], ["S", 0.9264, 0.5892, 0.0045], ["S", 0.9251, 0.5894, 0.1282], ["Mo", 0.0933, 0.0891, 0.0657], ["S", 0.7592, 0.7551, 0.0039], ["S", 0.7589, 0.7553, 0.1281], ["Mo", 0.2595, 0.4227, 0.0661], ["S", 0.9262, 0.0888, 0.0043], ["S", 0.9247, 0.0879, 0.1272], ["Mo", 0.4257, 0.7551, 0.0667], ["S", 0.0928, 0.423, 0.0043], ["S", 0.0925, 0.4219, 0.1284], ["Mo", 0.4271, 0.2553, 0.0654], ["S", 0.093, 0.9222, 0.0039], ["S", 0.094, 0.9235, 0.1276], ["Mo", 0.5929, 0.5885, 0.0661], ["S", 0.2599, 0.2563, 0.0039], ["S", 0.2614, 0.2562, 0.1272], ["Mo", 0.7581, 0.921, 0.0658], ["S", 0.4262, 0.5893, 0.0043], ["S", 0.4265, 0.5883, 0.1284], ["Mo", 0.5928, 0.088, 0.0661], ["S", 0.2593, 0.7547, 0.0045], ["S", 0.2591, 0.756, 0.1286], ["Mo", 0.7594, 0.4219, 0.0662], ["S", 0.4267, 0.0881, 0.0037], ["S", 0.4266, 0.089, 0.1279], ["Mo", 0.9261, 0.7562, 0.0662], ["S", 0.5938, 0.4226, 0.0038], ["S", 0.5923, 0.421, 0.1277], ["Mo", 0.9261, 0.2559, 0.0661], ["S", 0.5908, 0.9201, 0.0044], ["S", 0.5929, 0.9219, 0.1284], ["Hf", 0.2344, 0.0965, 0.5555], ["N", 0.9259, 0.0284, 0.6753], ["O", 0.4048, 0.0916, 0.5888], ["N", 0.8452, 0.9342, 0.508], ["O", 0.4177, 0.8744, 0.6117], ["Hf", 0.5336, 0.4604, 0.3034], ["Al", 0.8264, 0.0229, 0.3529], ["Hf", 0.4509, 0.2668, 0.6428], ["N", 0.599, 0.158, 0.6647], ["O", 0.9473, 0.7856, 0.2264], ["Hf", 0.7663, 0.0753, 0.6828], ["O", 0.1659, 0.2424, 0.7254], ["O", 0.1742, 0.5639, 0.5422], ["O", 0.9959, 0.7803, 0.4278], ["O", 0.7184, 0.7091, 0.4415], ["Hf", 0.571, 0.0511, 0.5773], ["O", 0.7767, 0.7563, 0.6234], ["Hf", 0.3526, 0.7122, 0.7499], ["N", 0.2678, 0.0146, 0.3955], ["N", 0.7387, 0.0485, 0.8897], ["Hf", 0.2895, 0.6577, 0.6087], ["O", 0.5879, 0.057, 0.287], ["Hf", 0.5781, 0.6654, 0.6586], ["N", 0.3195, 0.4418, 0.4849], ["O", 0.3784, 0.1742, 0.4886], ["Hf", 0.0616, 0.9298, 0.2804], ["O", 0.8995, 0.4768, 0.5916], ["O", 0.6649, 0.8572, 0.6979], ["O", 0.6839, 0.245, 0.5446], ["Hf", 0.3798, 0.3764, 0.7495], ["O", 0.8306, 0.3552, 0.3609], ["O", 0.6511, 0.5482, 0.2428], ["O", 0.7246, 0.019, 0.6038], ["O", 0.4316, 0.5689, 0.3158], ["Hf", 0.163, 0.7985, 0.3803], ["Hf", 0.7475, 0.2557, 0.2898], ["Hf", 0.5117, 0.537, 0.4465], ["O", 0.3639, 0.9061, 0.728], ["Hf", 0.7172, 0.1901, 0.4665], ["O", 0.9314, 0.2995, 0.5032], ["O", 0.4078, 0.6866, 0.6792], ["O", 0.1203, 0.0818, 0.4861], ["N", 0.0628, 0.8973, 0.7175], ["O", 0.0334, 0.9153, 0.5812], ["Hf", 0.4668, 0.7425, 0.3528], ["N", 0.457, 0.6955, 0.4323], ["O", 0.4019, 0.2018, 0.7233], ["N", 0.8173, 0.0941, 0.4251], ["O", 0.3002, 0.5018, 0.759], ["O", 0.2317, 0.0924, 0.6439], ["O", 0.3495, 0.3041, 0.5817], ["O", 0.134, 0.5913, 0.744], ["Hf", 0.8498, 0.7644, 0.374], ["O", 0.106, 0.239, 0.4126], ["Al", 0.6997, 0.5215, 0.7662], ["Hf", 0.2772, 0.2012, 0.4262], ["O", 0.1227, 0.519, 0.4044], ["N", 0.4632, 0.3764, 0.3942], ["O", 0.0205, 0.1771, 0.5688], ["N", 0.5676, 0.988, 0.4971], ["Hf", 0.4352, 0.063, 0.3267], ["Hf", 0.876, 0.9631, 0.5937], ["N", 0.6702, 0.8562, 0.366], ["N", 0.0765, 0.1315, 0.2429], ["N", 0.8776, 0.5915, 0.6839], ["Hf", 0.9565, 0.6974, 0.6148], ["N", 0.0001, 0.7374, 0.3248], ["Hf", 0.6719, 0.8794, 0.4522], ["Hf", 0.7297, 0.4518, 0.5363], ["Hf", 0.0162, 0.3314, 0.3689], ["O", 0.6673, 0.6361, 0.7244], ["Hf", 0.0285, 0.7021, 0.7349], ["Al", 0.4111, 0.4624, 0.5487], ["N", 0.1516, 0.7407, 0.6385], ["N", 0.5554, 0.1423, 0.4094], ["O", 0.2681, 0.0196, 0.2826], ["O", 0.8118, 0.9194, 0.7957], ["Hf", 0.8492, 0.6049, 0.2645], ["Hf", 0.9787, 0.1495, 0.4827], ["O", 0.1459, 0.3845, 0.3092], ["N", 0.8713, 0.6663, 0.7888], ["O", 0.7425, 0.4002, 0.4607], ["O", 0.4547, 0.4417, 0.6771], ["Hf", 0.1093, 0.3973, 0.7082], ["Hf", 0.8384, 0.8396, 0.7313], ["Hf", 0.0117, 0.3628, 0.5846], ["O", 0.7204, 0.5671, 0.3406], ["O", 0.6399, 0.4091, 0.6131], ["Hf", 0.2971, 0.9345, 0.657], ["O", 0.885, 0.6603, 0.5355], ["Hf", 0.5513, 0.1536, 0.7456], ["O", 0.6971, 0.364, 0.7409], ["Hf", 0.6422, 0.3467, 0.3885], ["O", 0.7118, 0.1035, 0.7566], ["O", 0.5287, 0.0704, 0.8224], ["N", 0.1772, 0.4554, 0.6366], ["O", 0.2623, 0.7808, 0.4471], ["O", 0.5349, 0.432, 0.798], ["N", 0.9465, 0.9559, 0.3393], ["O", 0.8759, 0.175, 0.3142], ["Hf", 0.7795, 0.3813, 0.6633], ["Hf", 0.3794, 0.9923, 0.4635], ["Al", 0.1057, 0.0742, 0.6933], ["O", 0.4846, 0.7904, 0.8081], ["O", 0.5758, 0.4967, 0.519], ["O", 0.4567, 0.6164, 0.5865], ["Hf", 0.2499, 0.5862, 0.4655], ["O", 0.2034, 0.9167, 0.5157], ["Hf", 0.986, 0.8487, 0.4991], ["N", 0.9128, 0.2967, 0.667], ["N", 0.5692, 0.2845, 0.31], ["O", 0.3481, 0.8353, 0.3418], ["Hf", 0.6664, 0.965, 0.8169], ["O", 0.8506, 0.4307, 0.2469], ["H", 0.1044, 0.2124, 0.2694], ["H", 0.2447, 0.4582, 0.3104], ["H", 0.1443, 0.1719, 0.2118], ["H", 0.9816, 0.1119, 0.2288], ["H", 0.7032, 0.1036, 0.9101], ["H", 0.8868, 0.7024, 0.8267], ["H", 0.8171, 0.048, 0.9105], ["H", 0.4467, 0.0294, 0.8447]]}, "definitions": "The barrier for holes is the channel's valence edge less the insulator's, and that for electrons is the insulator's conduction edge less the channel's. By our own rule, the glass's valence edge passes over one filled level for every 20 anions, which in oxides usually puts it 0.2 to 0.7 eV under the highest, and with nitrogen can put it further. Its conduction edge passes over up to as many empty levels that are spread over fewer than ten atoms.", "run_times": ["r²SCAN and HSE06 on the channel in our DFT code, 2 runs (3 to 12 atoms): 8 to 30 s each on 16 vCPUs (AMD EPYC, Intel Xeon).", "melt, quench and vibrations of the glass with PET-MAD, 6 runs (105 atoms): 884 to 3,028 s each on 4 vCPUs (AMD EPYC, Intel Xeon).", "r²SCAN relaxation of the glass in our DFT code, 6 runs (105 atoms): 165 to 512 s each on 16 vCPUs (AMD EPYC, Intel Xeon).", "levels of the glass in our DFT code, once with HSE06 and twice with dielectric-dependent PBE0, 6 runs (105 atoms): 536 to 952 s each on 16 vCPUs (AMD EPYC, Intel Xeon).", "melt and quench of the film with PET-MAD, 16 runs (122 atoms): 1,009 to 1,799 s each on 4 vCPUs (AMD EPYC, Intel Xeon).", "relaxation of the sheet on the film with PET-MAD and D3, 16 runs (158 atoms): 444 to 797 s each on 4 vCPUs (AMD EPYC).", "r²SCAN+rVV10 relaxation of the stack in our DFT code, 16 runs (158 atoms): 113 to 190 s each on 16 vCPUs (AMD EPYC, Intel Xeon)."]}